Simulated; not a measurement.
{"formula": "LuTaO4", "space_group": "P2_1/c", "property": "phonon spectrum", "method": {"name": "harmonic phonons by finite displacements in r²SCAN", "program": "Our DFT code for the forces and phonopy 4.13 for the interpolation, with our own scripts for the force constants and sums", "known_error": "In our tests of r²SCAN, 11 of 136 crystals with a measured structure had an imaginary mode, and in 7 crystals whose lowest mode was at 20i to 73i cm⁻¹, VASP's lay within 9 cm⁻¹ of it."}, "notes": ["The LO–TO splitting is from Born charges and ε∞ found by perturbation theory in our DFT code with r²SCAN.", "The zone's boundary is listed only where a wave doubles the cell.", "A negative frequency is an imaginary one.", "Wavevectors q are in the reciprocal axes of the conventional cell.", "The values leave out spin–orbit coupling.", "The remaining notes are on the crystal's structure and ground state.", "In a wide-gap oxide of Ti, V, Nb, Ta, Mo or W, the gap in r²SCAN is typically 0 to 15% below the measured edge of absorption, by our tests.", "With spin–orbit coupling a gap in r²SCAN is usually too narrow, so it needn't be nearer the real one than the gap without."], "caution": "Some of these results are doubtful; see the notes after them.", "values": {"has_imaginary_modes": null, "highest_frequency_cm-1": 871, "optical_frequencies_at_gamma_cm-1": [48, 60, 70, 80, 85, 97, 110, 111, 117, 119, 127, 134, 140, 146, 153, 166, 167, 167, 171, 178, 194, 206, 235, 236, 244, 250, 263, 269, 274, 289, 292, 294, 313, 330, 332, 333, 339, 343, 379, 380, 389, 390, 406, 414, 417, 425, 444, 452, 460, 486, 493, 504, 507, 528, 555, 590, 599, 608, 610, 613, 619, 637, 648, 660, 695, 762, 806, 864, 869], "frequencies_at_zone_boundary_cm-1": {"q = (1/2, 0, 0)": [15, 45, 51, 51, 80, 82, 88, 93, 102, 104, 105, 108, 121, 121, 124, 128, 142, 163, 166, 174, 175, 180, 197, 197, 215, 224, 241, 250, 254, 262, 278, 278, 284, 297, 298, 307, 341, 342, 345, 350, 352, 354, 356, 387, 411, 411, 419, 429, 454, 455, 466, 483, 484, 497, 501, 544, 553, 561, 571, 588, 608, 621, 633, 635, 651, 660, 665, 760, 762, 813, 863, 870], "q = (0, 0, 1/2)": [44, 44, 60, 60, 79, 79, 87, 87, 104, 104, 118, 118, 135, 135, 151, 151, 153, 153, 161, 161, 168, 168, 185, 185, 225, 225, 239, 239, 251, 251, 278, 278, 292, 292, 303, 303, 329, 329, 354, 354, 358, 358, 397, 397, 413, 413, 427, 427, 443, 443, 466, 466, 479, 479, 522, 522, 564, 564, 585, 585, 611, 611, 632, 632, 672, 672, 696, 696, 840, 840, 840, 840], "q = (1/2, 0, 1/2)": [45, 45, 71, 71, 82, 82, 93, 93, 98, 98, 115, 115, 120, 120, 152, 152, 161, 161, 166, 166, 169, 169, 181, 181, 238, 238, 245, 245, 252, 252, 258, 258, 287, 287, 315, 315, 328, 328, 346, 346, 354, 354, 394, 394, 414, 414, 427, 427, 450, 450, 481, 481, 500, 500, 518, 518, 552, 552, 582, 582, 623, 623, 635, 635, 661, 661, 701, 701, 830, 830, 843, 843], "q = (0, 1/2, 0)": [59, 59, 76, 76, 78, 78, 88, 88, 93, 93, 100, 100, 110, 110, 147, 147, 156, 156, 175, 175, 189, 189, 206, 206, 230, 230, 241, 241, 249, 249, 278, 278, 281, 281, 316, 316, 335, 335, 344, 344, 363, 363, 391, 391, 412, 412, 439, 439, 445, 445, 463, 463, 498, 498, 522, 522, 551, 551, 553, 553, 598, 598, 642, 642, 651, 651, 713, 713, 792, 792, 866, 866], "q = (1/2, 1/2, 1/2)": [60, 60, 70, 70, 85, 85, 86, 86, 116, 116, 119, 119, 142, 142, 143, 143, 167, 167, 170, 170, 185, 185, 190, 190, 241, 241, 247, 247, 264, 264, 268, 268, 298, 298, 314, 314, 325, 325, 336, 336, 377, 377, 385, 385, 413, 413, 422, 422, 443, 443, 466, 466, 496, 496, 498, 498, 568, 568, 580, 580, 609, 609, 624, 624, 672, 672, 695, 695, 833, 833, 835, 835], "q = (1/2, 1/2, 0)": [65, 65, 72, 72, 81, 81, 89, 89, 94, 94, 100, 100, 125, 125, 143, 143, 168, 168, 169, 169, 189, 189, 202, 202, 230, 230, 250, 250, 262, 262, 275, 275, 288, 288, 299, 299, 331, 331, 349, 349, 362, 362, 394, 394, 408, 408, 422, 422, 437, 437, 469, 469, 490, 490, 512, 512, 556, 556, 588, 588, 597, 597, 621, 621, 653, 653, 717, 717, 791, 791, 866, 866], "q = (0, 1/2, 1/2)": [67, 67, 70, 70, 89, 89, 93, 93, 98, 98, 103, 103, 135, 135, 146, 146, 170, 170, 178, 178, 182, 182, 189, 189, 230, 230, 234, 234, 271, 271, 273, 273, 280, 280, 319, 319, 329, 329, 338, 338, 375, 375, 401, 401, 411, 411, 428, 428, 449, 449, 454, 454, 518, 518, 519, 519, 543, 543, 555, 555, 614, 614, 627, 627, 683, 683, 685, 685, 833, 833, 836, 836]}, "dispersion_cm-1": {"(ζ, 0, 0)": {"ζ = 0": [0, 0, 0, 48, 60, 70, 80, 85, 99, 110, 111, 119, 126, 127, 134, 146, 153, 156, 166, 167, 167, 178, 178, 203, 206, 235, 236, 245, 250, 263, 269, 287, 289, 292, 312, 313, 330, 332, 333, 341, 343, 379, 380, 390, 406, 414, 417, 425, 444, 452, 460, 480, 486, 493, 504, 524, 555, 590, 599, 608, 610, 613, 619, 637, 643, 648, 660, 760, 762, 813, 864, 869], "ζ = 1/6": [-1, 19, 36, 50, 60, 72, 83, 86, 99, 109, 110, 118, 119, 126, 136, 138, 152, 162, 164, 165, 174, 177, 182, 205, 205, 235, 237, 243, 254, 268, 268, 287, 287, 291, 305, 312, 329, 337, 338, 341, 347, 374, 375, 389, 408, 412, 423, 430, 438, 453, 465, 480, 485, 488, 517, 520, 557, 575, 597, 604, 609, 618, 619, 639, 647, 649, 662, 760, 762, 813, 864, 870], "ζ = 1/4*": [3, 27, 52, 52, 61, 75, 85, 87, 98, 106, 110, 112, 119, 126, 132, 138, 146, 164, 164, 168, 176, 177, 186, 204, 207, 232, 240, 242, 256, 266, 272, 285, 286, 293, 302, 310, 331, 340, 341, 342, 350, 367, 370, 388, 409, 411, 423, 434, 439, 453, 467, 480, 481, 489, 515, 526, 558, 564, 592, 598, 609, 620, 623, 640, 648, 653, 662, 760, 762, 813, 863, 870], "ζ = 1/2": [15, 45, 51, 51, 80, 82, 88, 93, 102, 104, 105, 108, 121, 121, 124, 128, 142, 163, 166, 174, 175, 180, 197, 197, 215, 224, 241, 250, 254, 262, 278, 278, 284, 297, 298, 307, 341, 342, 345, 350, 352, 354, 356, 387, 411, 411, 419, 429, 454, 455, 466, 483, 484, 497, 501, 544, 553, 561, 571, 588, 608, 621, 633, 635, 651, 660, 665, 760, 762, 813, 863, 870]}, "(0, ζ, 0)": {"ζ = 0": [0, 0, 0, 48, 60, 72, 80, 85, 97, 110, 111, 117, 119, 134, 136, 140, 147, 153, 166, 167, 169, 171, 193, 194, 206, 236, 236, 244, 250, 263, 274, 280, 289, 292, 294, 316, 332, 333, 339, 343, 379, 380, 389, 390, 405, 406, 417, 425, 427, 452, 460, 474, 486, 504, 507, 528, 555, 570, 590, 601, 608, 613, 619, 623, 648, 660, 695, 746, 762, 806, 869, 869], "ζ = 1/4*": [30, 46, 65, 70, 70, 79, 85, 95, 98, 100, 108, 109, 116, 118, 126, 139, 144, 152, 169, 174, 182, 183, 199, 205, 215, 232, 237, 239, 252, 269, 273, 285, 288, 290, 306, 306, 319, 343, 349, 351, 363, 366, 384, 398, 406, 408, 424, 431, 441, 455, 461, 469, 494, 498, 517, 534, 536, 562, 570, 573, 597, 613, 634, 641, 646, 653, 703, 728, 780, 801, 867, 869], "ζ = 1/2": [59, 59, 76, 76, 78, 78, 88, 88, 93, 93, 100, 100, 110, 110, 147, 147, 156, 156, 175, 175, 189, 189, 206, 206, 230, 230, 241, 241, 249, 249, 278, 278, 281, 281, 316, 316, 335, 335, 344, 344, 363, 363, 391, 391, 412, 412, 439, 439, 445, 445, 463, 463, 498, 498, 522, 522, 551, 551, 553, 553, 598, 598, 642, 642, 651, 651, 713, 713, 792, 792, 866, 866]}, "(0, 0, ζ)": {"ζ = 0": [0, 0, 0, 48, 60, 70, 80, 85, 98, 110, 111, 119, 127, 128, 134, 141, 146, 153, 166, 167, 167, 173, 178, 206, 222, 235, 236, 250, 263, 269, 274, 276, 289, 292, 307, 313, 330, 332, 333, 343, 379, 380, 385, 390, 405, 414, 417, 425, 434, 444, 452, 460, 486, 493, 504, 527, 555, 565, 590, 599, 608, 610, 619, 637, 648, 660, 692, 762, 781, 808, 864, 869], "ζ = 1/4*": [29, 33, 49, 55, 73, 77, 85, 87, 96, 106, 107, 126, 130, 132, 138, 139, 148, 154, 161, 165, 172, 173, 183, 196, 219, 233, 238, 246, 252, 265, 274, 283, 287, 289, 306, 310, 329, 331, 340, 351, 371, 372, 390, 394, 409, 416, 416, 430, 439, 443, 459, 462, 480, 488, 512, 526, 556, 572, 580, 595, 610, 611, 622, 637, 656, 670, 687, 731, 810, 816, 858, 863], "ζ = 1/2": [44, 44, 60, 60, 79, 79, 87, 87, 104, 104, 118, 118, 135, 135, 151, 151, 153, 153, 161, 161, 168, 168, 185, 185, 225, 225, 239, 239, 251, 251, 278, 278, 292, 292, 303, 303, 329, 329, 354, 354, 358, 358, 397, 397, 413, 413, 427, 427, 443, 443, 466, 466, 479, 479, 522, 522, 564, 564, 585, 585, 611, 611, 632, 632, 672, 672, 696, 696, 840, 840, 840, 840]}}, "density_of_states": {"bin_width_cm-1": 50, "percent_of_modes": [1, 11, 10, 10, 6, 9, 8, 6, 8, 5, 5, 5, 6, 4, 1, 1, 3, 2], "percent_imaginary": "<0.1"}, "mean_frequency_cm-1": null, "zero_point_energy_meV_per_atom": null, "vibrational_entropy_J_per_K_mol_atoms": null, "isochoric_heat_capacity_J_per_K_mol_atoms": null}, "structure": {"cell": {"a": 7.481, "b": 5.239, "c": 7.486, "beta": 98.03}, "sites": [["Lu", "4e", 0.1474, 0.2227, 0.383], ["Ta", "4e", 0.3355, 0.731, 0.1816], ["O", "4e", 0.1066, 0.5199, 0.1744], ["O", "4e", 0.18, 0.0129, 0.1135], ["O", "4e", 0.3293, 0.619, 0.9339], ["O", "4e", 0.4306, 0.0991, 0.8107]], "relaxed_in": "r²SCAN", "starting_structure": "a guess, made by putting other elements into another crystal's structure, and relaxing or resizing it with learned potentials"}, "ground_state": {"method": "r²SCAN", "program": "our DFT code", "energy_above_hull_meV_per_atom": 20, "magnetic_order": "none"}, "notes_on_the_results": {"notes": ["The force constants are from frozen waves at 8 distinct wavevectors, on a superlattice that is at least 10 Å across. One more wave was calculated, where the interpolation was imaginary.", "It isn't settled whether any mode is imaginary. The lowest calculated mode is 1i cm⁻¹ at q = (1/6, 0, 0). That mode's stiffness is within the calculation's noise of zero. It has 43% of its kinetic energy on Lu, 42% on Ta and 15% on O, and moves the atoms mostly along b.", "The optical frequencies at Γ are without the shift of the longitudinal modes, which takes none above the highest.", "The sums over the modes don't count as values, since they need every mode to be real, which is in doubt. With every imaginary mode taken as a real one of the same size, the sums over the zone give a mean frequency of 352 cm⁻¹, a zero-point energy of 65.4 meV per atom, and at 298 K an entropy of 21.1 and a heat capacity of 19.1 J/(K·mol of atoms).", "The dispersion's lines are in the reciprocal axes of the conventional cell, and run from Γ up to the wave that doubles the primitive cell. A point with * is interpolated, which is least sure for the lowest branches, and can make a real mode imaginary. At ζ = 0 the longitudinal modes have their shift for that direction. A mode with * that lies below the lowest calculated one may be the interpolation's own error. Here the interpolation may well make the lowest modes too soft.", "The remaining notes are on the crystal's structure and ground state.", "The crystal lies 20 meV per atom above another structure of this formula, one from the Materials Project in space group P2/c."]}, "run_times": {"this_property": ["Our DFT code, r²SCAN single point (24 atoms, 64 k-points): 41 s on 4 vCPUs (AMD EPYC).", "Our DFT code, r²SCAN single point, 182 runs: from 12 s (24 atoms, 64 k-points) to 5.2 min (144 atoms, 15 k-points) on 16 vCPUs, summing to 2.1 h.", "Our DFT code, r²SCAN DFPT permittivity and Born charges with their ground state (24 atoms, 32 k-points, further k-points of its own for the field's response): 22 s on 16 vCPUs (AMD EPYC).", "phonopy, phonon spectrum and thermal properties from given force constants (24 atoms): 10 s on 4 vCPUs (AMD EPYC).", "phonopy, phonon density of states from given force constants (24 atoms): 4 s on 4 vCPUs (AMD EPYC).", "phonopy, phonon dispersion from given force constants (24 atoms): 2 s on 4 vCPUs (AMD EPYC).", "Together these used 33 vCPU-hours."]}}